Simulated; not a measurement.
{"formula": "LiNiScF6", "space_group": "P4_2nm", "property": "magnetic ground state among collinear orders", "method": {"name": "r²SCAN+U (U = 2.4 eV on Ni)", "program": "dft", "known_error": "On oxides and halides with a U in our tests, it told rightly whether a magnet has a net moment or is an antiferromagnet in 158 of 184, missed measured ordered moments by 0.3 μB on average, and gave an order to 10 of 11 that really have none. Its competing phases and elements may have used any of our builds. Put on one zero, their energies agreed within 0.13 meV per atom in nine of ten, but about one magnetic run in fifty ended in another state."}, "notes": ["The moments are spins alone, and a site's is that within a sphere whose radius is about 0.4 of its atom's shortest bond.", "In our tests on five chlorides and bromides, the gap in r²SCAN with a U was up to 1.5 eV too narrow. We have tested no fluoride, whose gap may be several eV too narrow."], "caution": "Some of these results are doubtful; see the notes after them.", "values": {"magnetic_order": "ferromagnetic", "kind_of_order_is_decided_in_this_method": false, "net_moment_μB_per_formula_unit": 2.0, "magnetisation_T": 0.23, "site_moments_μB": {"Ni": 1.76}, "list_of_orders": [{"order": "spins opposed in half of the Ni–Ni pairs at 4.71 Å and half at 5.70 Å", "energy_meV_per_magnetic_atom": -0.3}, {"order": "parallel spins", "energy_meV_per_magnetic_atom": 0}, {"order": "spins opposed in all of the Ni–Ni pairs at 4.71 Å and half at 5.70 Å", "energy_meV_per_magnetic_atom": 0.0}, {"order": "spins opposed in none of the Ni–Ni pairs at 4.71 Å and half at 5.70 Å", "energy_meV_per_magnetic_atom": 0.0}]}, "structure": {"cell": {"a": 4.715, "c": 9.242}, "sites": [["Li", "2a", 0, 0, 0], ["Ni", "2a", 0, 0, 0.3304], ["Sc", "2a", 0, 0, 0.6654], ["F", "4c", 0.1964, 0.1964, 0.4977], ["F", "4c", 0.1971, 0.1971, 0.1667], ["F", "4c", 0.2001, 0.2001, 0.8289]], "relaxed_in": "r²SCAN+U (U = 2.4 eV on Ni)", "starting_structure": "a calculated one from the Alexandria database"}, "ground_state": {"method": "r²SCAN+U", "program": "dft", "energy_above_hull_meV_per_atom": 9}, "notes_on_the_results": {"notes": ["By their coarse meshes of k-points, the list's energies can be several meV off.", "The lowest orders that were compared lie within 1 meV per magnetic atom of each other, so in this method the crystal would order only below about 10 K, if at all, unless other pairs of spins couple more strongly.", "The magnetic order is undecided, since the lowest states are too close to rank with confidence. One of them has opposed spins and no net moment, and the values are for another.", "No state is clearly lower than this one, of those found from eight collinear starts. The list's distances and energies, per Ni, are from rougher runs with fewer k-points, on the structure relaxed from parallel spins. With the full k-points, and relaxed only where that promised a gain, the best other state lies 0.3 meV per Ni lower. That is so slight that parallel spins are shown by convention. The gap depends on the order: in r²SCAN+U and on the same k-points, another state, with opposed spins and no net moment, has a gap that is 0.16 eV wider. The list leaves out further states, from 0.0 up."]}}